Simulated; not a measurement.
{"formula": "LaNi2SnAs", "space_group": "P4/nmm", "property": "plasma frequency and Fermi velocity", "method": {"name": "r²SCAN", "program": "The DFT code and BoltzTraP2 26.3.1", "known_error": "In our tests on 28 metals, its plasma frequencies missed the measured ones by 13% in the median and were mostly too high, most of all in the magnets Fe and FeSn, at 1.7 and 2.6 times the measured."}, "notes": ["BoltzTraP2 interpolated the bands from 276 irreducible k-points. The sums over the Fermi surface are at 300 K, without spin–orbit coupling. The plasma frequency is Drude's, unscreened. All electrons are taken to have one mean free path λ, which isn't calculated. Correlations that make electrons heavier are left out."], "values": {"plasma_frequency_eV": 3.73, "rms_fermi_velocity_1e5_m_per_s": 3.65, "resistivity_times_mean_free_path_1e-16_ohm_m2": 15.5, "lowest_plasma_frequency_eV": 2.64, "highest_plasma_frequency_eV": 4.18, "resistivity_times_mean_free_path_along_best_axis_1e-16_ohm_m2": 12.2, "resistivity_times_mean_free_path_along_worst_axis_1e-16_ohm_m2": 34.0}, "structure": {"origin_choice": 2, "cell": {"a": 4.41, "c": 9.713}, "sites": [["La", "2c", 0.25, 0.25, 0.2618], ["Ni", "2a", 0.75, 0.25, 0], ["Ni", "2c", 0.25, 0.25, 0.5976], ["Sn", "2c", 0.25, 0.25, 0.8681], ["As", "2b", 0.75, 0.25, 0.5]], "relaxed_in": "r²SCAN", "starting_structure": "a calculated one from the Open Quantum Materials Database"}, "ground_state": {"method": "r²SCAN", "program": "dft", "energy_above_hull_meV_per_atom": 125, "magnetic_order": "none"}, "notes_on_the_results": {"notes": ["The plasma frequency is 4.18 eV in the ab plane and 2.64 along c, with a root mean square of 3.73. On their own k-mesh, these sums have 0.76 states per eV and atom at the Fermi level.", "The resistivity times λ is 12.2 × 10⁻¹⁶ Ω m² in the ab plane and 34.0 along c, with a harmonic mean of 15.5."]}, "run_times": {"this_property": ["r²SCAN single point with band energies (10 atoms, 256 k-points, bands at 50 k-points): 28 s on 4 vCPUs (Intel Xeon).", "r²SCAN single point with band energies, 4 runs (10 atoms, 256 k-points): from 13 s (bands at 126 k-points) to 25 s (bands at 320 k-points) on 16 vCPUs, summing to 72 s.", "BoltzTraP2, band interpolation and Boltzmann transport, 3 runs (10 atoms, 6 bands): from 5 s (50 irreducible k-points) to 6 s (276 irreducible k-points) on 4 vCPUs (AMD EPYC), summing to 16 s.", "Together these used 22 vCPU-minutes."]}}